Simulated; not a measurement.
{"title": "CH₃Cl breaking its C–Cl bond, on bare InP(110)", "sort": "an etchant's dissociation", "process": "chemical etching, by neutral molecules or atoms in a vacuum, with no ions, light or solvent", "equation": "the surface + CH₃Cl(g) → CH₃ (on 1 P) + Cl (on 1 In)", "notation": "A star marks an atom that is bound to the rest of the solid, a dot a dangling bond, and (g) one molecule or atom in the gas.", "surface": "bare InP(110).", "molecules": ["CH₃Cl, chloromethane"], "series": [{"series": "A molecule breaks one of its bonds on a bare surface (the surface: bare InP(110))", "what_changes": "the etchant", "here": "CH₃Cl"}, {"series": "A molecule breaks one of its bonds on a bare surface (the etchant: CH₃Cl)", "what_changes": "the surface and its site", "here": "bare InP(110)"}], "method": {"slab": "The slab was cut from the bulk crystal, with 5 atomic layers and a bare, relaxed back. The lowest 2 are held. For this record DFT relaxed all but the 24 held atoms of the slab's 60 (In₃₀P₃₀), in a periodic cell of 12.49 by 11.77 Å at 90° (1.47 nm²) that is 25 Å high.", "dft": "Plane-wave PAW DFT, with a cutoff of 510 eV (around which the plane waves fade out), a 2×2 mesh of k-points shifted from Γ by 0.5 and 0.5 of a step, Gaussian smearing of 0.01 eV and a dipole correction. Each gas is one molecule in a box, at the same cutoff. Structures were converged on r²SCAN+rVV10's own forces, to 0.03 eV/Å unless a doubt says otherwise, by our optimiser, in which a learned potential only chooses the next point. Each energy is then a single point with a search for lower electronic states, magnetic ones included. The values in HSE06-D3(BJ), rev-vdW-DF2, RPBE and ωB97M-V are such single points on r²SCAN+rVV10's structures, and not those methods' own minima or saddles. RPBE has no dispersion term, so can put a state that dispersion binds, as it does a large adsorbed molecule, far too high.", "search": "Paths were searched with the potential PET-MAD (PET-MAD-S 1.6, learned from r²SCAN without spin), with D3(BJ) added. From 4 choices of reacting atoms it relaxed 108 poses with the bonds half made, tried to climb from 16 of them to saddles, and drove the bonds from 10 other starts, and found 24 paths, repeats included. The choices were of these sorts: with only Cl drawn to In; with Cl drawn to In and C to P; with Cl drawn to In and C to In. 5 of the lowest paths were then tried in DFT. The record gives one that runs downhill from the gas if there is one, and otherwise the lowest, preferring those without side reactions. Each saddle has a negative curvature in DFT, and was followed down on both sides. A lower path, or another reaction altogether, may exist. Any barrier between the gas and the path's start wasn't searched for in DFT. Beside those counts, a second search from 40 new starts, with another learned potential, offered DFT two further paths. The lowest product was sought from poses of the whole gas, and then by 438 relaxations in another learned potential, with the fragments set down at random sites or as in like cases' products. DFT relaxed 4 of the forms that those searches gave. The times that are listed leave out those searches' runs on the potentials.", "zero_point_terms": "They are harmonic, from the vibrations of 13 atoms at and around the reacting bonds, with all the others held.", "warnings": "The optimiser's points go through the program's interface for dynamics, which can warn of a trajectory's energy whenever the search jumps to an unrelated structure. A real change of electronic state at a given structure shows against its single point, and is then listed as a doubt."}, "known_errors": ["This sort of step hasn't been checked against measurements. Where 17 saddles from the same search were set against experiments, mostly for small molecules on silicon and metals, r²SCAN+rVV10's energy from the gas was off by 0.38 eV on average (70% of their mean size), and too low in 16.", "In a random 44 steps with a whole barrier, a harder search from another seed moved that by a mean 0.04 eV (3%), and lowered no highest saddle by over 0.05 eV, but in two it found only a barrier 0.3 or 0.5 eV (5 or 48%) higher. Of eight with a partial or stray path, it lowered one by 1.05 eV (75% of those barriers' mean). Of 11 with no barrier, it gave a saddle in one. ", "Energies are electronic ones, extrapolated to no smearing, with no zero-point, thermal or entropy terms and no spin–orbit coupling. They hold for this slab and coverage, and the slab's size wasn't varied for this case.", "The usual search tries only some starts, at nearby pairs of sites, so for a dissociation it can miss a much easier route, such as an attack from another side or by a farther atom."], "reacting_bonds": {"mechanism_searched": "One C–Cl bond parts. The halves were drawn towards open atoms of the surface, but are free to end anywhere, or to part further.", "site_and_mechanism": "with Cl drawn to In and C to P", "bonds_to_break": ["Cl65–C61"], "pairs_that_the_search_drew_together": ["In49–Cl65", "P56–C61"]}, "outcome": "One saddle was found on the path. The lowest product found with no other bond of the gas parted is another form of CH₃ (on 1 P) + Cl (on 1 In).", "values": [{"quantity": "barrier", "definition": "The energy of the saddle less that of the adsorbed complex. The path itself starts 0.06 eV above the latter, and no barrier between those two was calculated.", "eV": {"r²SCAN+rVV10": 0.54, "HSE06-D3(BJ)": 0.67, "rev-vdW-DF2": 0.54, "RPBE": 0.7, "ωB97M-V": 0.81}, "agreement": "The slab's 4 methods with dispersion span 0.27 eV, or 50% of r²SCAN+rVV10's value.", "zero_point_term_to_add_eV": {"r²SCAN+rVV10": -0.03}}, {"quantity": "saddle's energy from the gas", "definition": "The energy of the saddle less that of the reactants apart. It's negative where the saddle lies below the gas's level.", "eV": {"r²SCAN+rVV10": -0.05, "HSE06-D3(BJ)": 0.04, "rev-vdW-DF2": 0.05, "RPBE": 0.7, "ωB97M-V": 0.2}, "agreement": "The slab's 4 methods with dispersion disagree on the sign, and span 0.25 eV. RPBE, without dispersion, has the opposite sign to r²SCAN+rVV10.", "zero_point_term_to_add_eV": {"r²SCAN+rVV10": 0.0}}, {"quantity": "reverse barrier", "definition": "The energy of the saddle less that of the path's end.", "eV": {"r²SCAN+rVV10": 1.78, "HSE06-D3(BJ)": 1.92, "rev-vdW-DF2": 1.69, "RPBE": 1.79, "ωB97M-V": 2.01}, "agreement": "The slab's 4 methods with dispersion span 0.32 eV, or 18% of r²SCAN+rVV10's value.", "zero_point_term_to_add_eV": {"r²SCAN+rVV10": -0.02}}, {"quantity": "adsorption energy", "definition": "The energy of the adsorbed complex less that of the reactants apart. It's negative where the gas binds, before it reacts. Only places near the reacting sites were searched.", "eV": {"r²SCAN+rVV10": -0.59, "HSE06-D3(BJ)": -0.63, "rev-vdW-DF2": -0.49, "RPBE": 0.0, "ωB97M-V": -0.61}, "agreement": "The slab's 4 methods with dispersion agree on the sign, and span 0.14 eV, or 24% of r²SCAN+rVV10's value.", "zero_point_term_to_add_eV": {"r²SCAN+rVV10": 0.04}}, {"quantity": "reaction energy", "definition": "The energy of the path's end less that of the reactants apart. It's negative where the step releases energy. The product is the minimum in which this path ends, and may not be the lowest.", "eV": {"r²SCAN+rVV10": -1.82, "HSE06-D3(BJ)": -1.88, "rev-vdW-DF2": -1.64, "RPBE": -1.09, "ωB97M-V": -1.81}, "agreement": "The slab's 4 methods with dispersion agree on the sign, and span 0.24 eV, or 13% of r²SCAN+rVV10's value. RPBE, without dispersion, has the same sign as r²SCAN+rVV10.", "zero_point_term_to_add_eV": {"r²SCAN+rVV10": 0.02}}, {"quantity": "reaction energy to the lowest product found", "definition": "The energy of the same bond's splitting, to the lowest product of a separate search over sites and conformers, which a learned potential proposed and DFT relaxed. No path to that product was calculated. This case's series take this value. In it C61 is bonded to H64, H62, H63 and P55; Cl65 is bonded to In49.", "eV": {"r²SCAN+rVV10": -2.03, "HSE06-D3(BJ)": -2.09, "rev-vdW-DF2": -1.82, "RPBE": -1.3, "ωB97M-V": -2.06}, "agreement": "The slab's 4 methods with dispersion agree on the sign, and span 0.27 eV, or 13% of r²SCAN+rVV10's value. RPBE, without dispersion, has the same sign as r²SCAN+rVV10."}], "rate_constants": {"about": "log₁₀ of rates in s⁻¹ over one saddle at one site, by harmonic transition-state theory. Each takes its method's energies, and r²SCAN+rVV10's quantum vibrations of the atoms that the zero-point terms cover, with those under 50 cm⁻¹ raised to that. The spread is that of the methods with dispersion. It isn't the whole error, since tunnelling, other paths, anharmonic motion and the other atoms' entropy are left out. None is given where a barrier is too low for the theory, or from a molecule that the method binds by under 3kT. They haven't been checked against measurements, and aren't rates of growth or etching.", "tables": [{"of": "From the gas over the saddle. It's for a free site and an ideal gas at 1 Torr, and holds while adsorbed molecules mostly desorb again. None is given where they would mostly fill the site.", "rates": [{"celsius": 25, "log10_per_second": {"r²SCAN+rVV10": 2.0, "HSE06-D3(BJ)": 0.5, "rev-vdW-DF2": 0.4, "RPBE": -10.7, "ωB97M-V": -2.1}, "spread_in_decades": 4.1}, {"celsius": 250, "log10_per_second": {"r²SCAN+rVV10": 2.0, "HSE06-D3(BJ)": 1.1, "rev-vdW-DF2": 1.1, "RPBE": -5.3, "ωB97M-V": -0.4}, "spread_in_decades": 2.4}, {"celsius": 600, "log10_per_second": {"r²SCAN+rVV10": 2.2, "HSE06-D3(BJ)": 1.7, "rev-vdW-DF2": 1.6, "RPBE": -2.2, "ωB97M-V": 0.8}, "spread_in_decades": 1.4}]}, {"of": "From the adsorbed complex over the saddle. The molecule can desorb instead, so this doesn't rank gases by how readily they react.", "rates": [{"celsius": 25, "log10_per_second": {"r²SCAN+rVV10": 3.4, "HSE06-D3(BJ)": 1.2, "rev-vdW-DF2": 3.5, "RPBE": null, "ωB97M-V": -1.1}, "spread_in_decades": 4.6}, {"celsius": 250, "log10_per_second": {"r²SCAN+rVV10": 7.2, "HSE06-D3(BJ)": 5.9, "rev-vdW-DF2": 7.2, "RPBE": null, "ωB97M-V": 4.6}, "spread_in_decades": 2.6}, {"celsius": 600, "log10_per_second": {"r²SCAN+rVV10": 9.2, "HSE06-D3(BJ)": 8.5, "rev-vdW-DF2": 9.2, "RPBE": null, "ωB97M-V": 7.7}, "spread_in_decades": 1.5}]}, {"of": "Backwards from the path's end over the saddle.", "rates": [{"celsius": 25, "log10_per_second": {"r²SCAN+rVV10": -17.4, "HSE06-D3(BJ)": -19.9, "rev-vdW-DF2": -15.9, "RPBE": -17.7, "ωB97M-V": -21.4}, "spread_in_decades": 5.5}, {"celsius": 250, "log10_per_second": {"r²SCAN+rVV10": -4.5, "HSE06-D3(BJ)": -5.9, "rev-vdW-DF2": -3.7, "RPBE": -4.7, "ωB97M-V": -6.8}, "spread_in_decades": 3.1}, {"celsius": 600, "log10_per_second": {"r²SCAN+rVV10": 2.4, "HSE06-D3(BJ)": 1.5, "rev-vdW-DF2": 2.9, "RPBE": 2.3, "ωB97M-V": 1.0}, "spread_in_decades": 1.9}]}]}, "states": {"about": "All of these are r²SCAN+rVV10's, unless a key names another method. An atom's number is its place in the cell, and a bonded neighbour is any atom within about 1.3 times the sum of the covalent radii, which at a saddle can be a mere contact. Energies count from the surface before the step, with any arriving gas far away. An imaginary wavenumber is from DFT's curvature along a direction that the optimiser's model gave, so its size is a lower limit. Stiff vibrations are the harmonic ones above 1300 cm⁻¹, of the atoms around the reacting bonds alone. A slab's gap and edges are those of the whole thin slab at its k-points, surface states and underside included, so they aren't the material's own. Those points omit Γ, so they can overstate even the slab's gap, and serve only to compare states. Where a molecule has no bound empty level, its LUMO is a state of its box. The dipole is the whole cell's, and is positive where its positive end is on top.", "in_order": [{"state": "the surface before the step", "is": "a minimum", "bonded_neighbours_Å": {"In49": "P59 2.51, P55 2.51, P43 2.52", "P56": "In52 2.51, In50 2.51, In39 2.56"}, "bader_charges_e": {"In49": 0.87, "P56": -0.82}, "gap_eV": {"r²SCAN+rVV10": 1.87, "HSE06-D3(BJ)": 2.25}, "band_edges_from_the_vacuum_eV": {"r²SCAN+rVV10": {"highest_filled": -5.66, "lowest_empty": -3.79}, "HSE06-D3(BJ)": {"highest_filled": -5.86, "lowest_empty": -3.61}}, "dipole_e_Å": 0.0}, {"state": "the arriving gas", "is": "a molecule of CH₃Cl", "lengths_Å": {"Cl65–C61": 1.78}, "stiff_vibrations_per_cm": [1375, 1478, 1480, 3066, 3168, 3169], "bonded_neighbours_Å": {"C61": "H64 1.09, H63 1.09, H62 1.09, Cl65 1.78", "Cl65": "C61 1.78"}, "bader_charges_e": {"C61": 0.17, "Cl65": -0.3}, "homo_lumo_gap_eV": {"r²SCAN+rVV10": 7.02, "HSE06-D3(BJ)": 7.53}}, {"state": "the adsorbed complex", "is": "a minimum off the path, the lowest that was found with the gas whole, which may lie at another site", "energy_eV": -0.59, "lengths_Å": {"Cl65–C61": 1.8, "Cl65–In49": 2.82, "H62–P56": 2.94}, "stiff_vibrations_per_cm": [1368, 1460, 1474, 3048, 3157, 3179], "bonded_neighbours_Å": {"In49": "P59 2.52, P55 2.53, P43 2.53, Cl65 2.82", "P56": "In52 2.51, In50 2.51, In39 2.57", "C61": "H64 1.09, H63 1.09, H62 1.09, Cl65 1.80", "H62": "C61 1.09", "Cl65": "C61 1.80, In49 2.82"}, "bader_charges_e": {"In49": 0.95, "P56": -0.85, "C61": 0.12, "H62": 0.08, "Cl65": -0.3, "sum over the atoms from the gas": 0.03}, "gap_eV": {"r²SCAN+rVV10": 1.88, "HSE06-D3(BJ)": 2.26}, "dipole_e_Å": 0.35}, {"state": "the path's start", "is": "a minimum", "energy_eV": -0.53, "lengths_Å": {"Cl65–C61": 1.8, "In49–Cl65": 2.83, "P56–C61": 3.67}}, {"state": "the saddle", "is": "a saddle", "energy_eV": -0.05, "lengths_Å": {"Cl65–C61": 2.18, "In49–Cl65": 2.59, "P56–C61": 2.54}, "imaginary_wavenumber_per_cm": 427, "stiff_vibrations_per_cm": [1364, 1393, 3118, 3316, 3321], "bonded_neighbours_Å": {"In49": "P59 2.52, P55 2.54, P43 2.59, Cl65 2.59", "P56": "In50 2.52, In52 2.52, In39 2.59", "C61": "H64 1.07, H62 1.08, H63 1.08, Cl65 2.18", "Cl65": "C61 2.18, In49 2.59"}, "bader_charges_e": {"In49": 1.02, "P56": -0.81, "C61": 0.02, "Cl65": -0.47, "sum over the atoms from the gas": -0.18}, "gap_eV": {"r²SCAN+rVV10": 1.88, "HSE06-D3(BJ)": 2.26}, "dipole_e_Å": 0.01}, {"state": "the path's end", "is": "a minimum", "energy_eV": -1.82, "lengths_Å": {"Cl65–C61": 3.52, "In49–Cl65": 2.42, "P56–C61": 1.85}, "stiff_vibrations_per_cm": [1312, 1448, 1465, 3014, 3100, 3118], "bonded_neighbours_Å": {"In49": "Cl65 2.42, P59 2.55, P55 2.56, P43 2.60", "P56": "C61 1.85, In52 2.55, In50 2.57, In39 2.61", "C61": "H63 1.09, H64 1.09, H62 1.09, P56 1.85", "Cl65": "In49 2.42"}, "bader_charges_e": {"In49": 1.09, "P56": -0.15, "C61": -0.55, "Cl65": -0.67, "sum over the atoms from the gas": -1.05}, "gap_eV": {"r²SCAN+rVV10": 1.84, "HSE06-D3(BJ)": 2.24}, "dipole_e_Å": -0.16}]}, "structures": {"about": "Positions in Å of the reacting groups and the atoms that hold them, with the vacuum along +z. The minima and saddles are r²SCAN+rVV10's. The slab is periodic in its plane, so two bonded atoms may be printed a cell apart.", "the path's start": "In39 6.24 -2.95 12.55; P43 4.16 -1.46 12.50; In49 4.13 0.38 14.24; In50 4.17 -5.50 14.10; In52 8.35 -5.49 14.11; P55 6.24 1.65 14.79; P56 6.26 -4.27 14.75; P59 2.06 1.72 14.75; C61 4.49 -2.24 17.25; H62 5.50 -2.06 16.90; H63 4.44 -2.25 18.33; H64 4.08 -3.15 16.82; Cl65 3.46 -0.88 16.69", "the saddle": "In39 6.22 -2.95 12.51; P43 4.17 -1.42 12.58; In49 4.12 0.39 14.43; In50 4.10 -5.59 14.07; In52 8.43 -5.54 14.11; P55 6.26 1.72 14.79; P56 6.24 -4.40 14.65; P59 2.03 1.76 14.78; C61 5.23 -2.49 15.98; H62 6.06 -1.89 15.65; H63 5.31 -3.02 16.92; H64 4.44 -2.75 15.31; Cl65 4.06 -0.81 16.73", "the path's end": "In39 6.21 -2.87 12.44; P43 4.15 -1.40 12.54; In49 4.11 0.26 14.53; In50 3.98 -5.58 14.14; In52 8.55 -5.65 14.04; P55 6.22 1.69 14.82; P56 6.30 -4.52 14.46; P59 2.07 1.76 14.77; C61 6.49 -3.50 15.99; H62 7.41 -2.92 15.90; H63 6.56 -4.14 16.86; H64 5.64 -2.82 16.11; Cl65 3.84 -1.23 16.42"}, "run_times": ["search for the step's paths with the learned potential PET-MAD and D3(BJ) (65 atoms): 480 s on 16 vCPUs (Intel Xeon).", "starts for a second search with the learned potential PET-MAD and D3(BJ) (65 atoms): 140 s on 8 vCPUs (Intel Xeon).", "searches for saddles and their ends with a learned potential, and not DFT (65 atoms): 56 s on one shared H100.", "single points on a second search's paths with the learned potential PET-MAD and D3(BJ) (65 atoms): 28 s on 4 vCPUs (Intel Xeon).", "r²SCAN+rVV10 relaxation, with the learned potential PET-MAD choosing the steps, 7 runs (60 to 65 atoms): 31 to 145 s each on 16 vCPUs (AMD EPYC, AMD EPYC 9755, Intel Xeon, Intel Xeon 6975P-C).", "r²SCAN+rVV10 single point, with a search for lower electronic states, 10 runs (60 to 65 atoms): 67 to 257 s each on 16 vCPUs (AMD EPYC, AMD EPYC 9755, Intel Xeon, Intel Xeon Platinum 8259CL).", "r²SCAN+rVV10 relaxation of a molecule in the DFT code, with the learned potential PET-MAD choosing the steps (5 atoms): 14 s on 8 vCPUs (AMD EPYC).", "r²SCAN+rVV10 single point of a molecule in the DFT code, with a search for lower electronic states (5 atoms): 18 s on 8 vCPUs (AMD EPYC).", "r²SCAN+rVV10 search for saddles and their ends in the DFT code, with the learned potential PET-MAD choosing the steps (65 atoms): 1,036 s on 16 vCPUs (Intel Xeon).", "rev-vdW-DF2 single point, with a search for lower electronic states, 2 runs (60 to 65 atoms): 45 to 110 s each on 16 vCPUs (AMD EPYC, AMD EPYC 9755).", "RPBE single point, with a search for lower electronic states, 2 runs (60 to 65 atoms): 36 to 86 s each on 16 vCPUs (AMD EPYC, AMD EPYC 9755).", "HSE06-D3(BJ) single point, with a search for lower electronic states (65 atoms): 20 s on one H100.", "ωB97M-V single point, with a search for lower electronic states (65 atoms): 68 s on one H100.", "rev-vdW-DF2 single point of a molecule in the DFT code, with a search for lower electronic states (5 atoms): 15 s on 8 vCPUs (AMD EPYC).", "RPBE single point of a molecule in the DFT code, with a search for lower electronic states (5 atoms): 9 s on 8 vCPUs (AMD EPYC).", "HSE06-D3(BJ) single point of a molecule in the DFT code, with a search for lower electronic states (5 atoms): 23 s on 8 vCPUs (Intel Xeon).", "ωB97M-V single point of a molecule in the DFT code, with a search for lower electronic states (5 atoms): 50 s on 8 vCPUs (AMD EPYC).", "HSE06-D3(BJ) single point, with a search for lower electronic states (60 atoms): 14 s on one H200.", "ωB97M-V single point, with a search for lower electronic states (60 atoms): 50 s on one H200.", "rev-vdW-DF2 single points on 3 structures in the DFT code, with a search for lower electronic states (65 atoms): 299 s on 16 vCPUs (AMD EPYC).", "RPBE single points on 3 structures in the DFT code, with a search for lower electronic states (65 atoms): 364 s on 16 vCPUs (AMD EPYC).", "HSE06-D3(BJ) single points on 3 structures in the DFT code, with a search for lower electronic states (65 atoms): 55 s on one H100.", "ωB97M-V single points on 3 structures in the DFT code, with a search for lower electronic states (65 atoms): 172 s on one H100.", "r²SCAN+rVV10 force constants by finite differences in the DFT code, 4 runs (60 to 65 atoms): 403 to 962 s each on 16 vCPUs (AMD EPYC).", "r²SCAN+rVV10 force constants by finite differences in the DFT code (5 atoms): 63 s on 8 vCPUs (AMD EPYC)."]}